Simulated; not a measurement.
{"formula": "KLiPb2Br6", "space_group": "R3", "property": "spin–orbit splittings at the band edges", "method": {"name": "r²SCAN with spin–orbit coupling", "program": "dft", "known_error": "In our tests on 11 semiconductors with no atom heavier than tellurium, r²SCAN's split-off energies were typically 5% under the measured ones (in Carrier and Wei, arXiv:cond-mat/0403409), while its gaps are usually too narrow, and its spin splittings have had only one test against measurement (Sakano et al., arXiv:1205.3005)."}, "notes": ["The bands, and so the gap, were made self-consistent with spin–orbit coupling, with no atom moved.", "Coordinates of k are in the reciprocal axes of the conventional cell.", "The remaining notes are on the crystal's structure and ground state.", "Without spin–orbit coupling, the gap in r²SCAN+rVV10 of a halide of Tl or Pb is typically about 10% too narrow.", "With spin–orbit coupling a gap in r²SCAN+rVV10 is usually too narrow, so it needn't be nearer the real one than the gap without."], "values": {"r²SCAN_gap_without_the_coupling_eV": 3.28, "r²SCAN_gap_with_the_coupling_eV": 2.29, "valence_top_at": "near k = (0.02, 0.02, 0)", "conduction_bottom_at": "near k = (0.12, −0.06, 0.19)", "valence_spin_splitting_meV": 20, "valence_spin_splitting_coefficient_α_eV_Å": 0.3, "conduction_spin_splitting_meV": 240, "conduction_spin_splitting_coefficient_α_eV_Å": 1.1}, "structure": {"cell": {"a": 7.549, "c": 20.237}, "sites": [["K", "3a", 0, 0, 0], ["Li", "3a", 0, 0, 0.4875], ["Pb", "3a", 0, 0, 0.2928], ["Pb", "3a", 0, 0, 0.8036], ["Br", "9b", 0.0086, 0.363, 0.2262], ["Br", "9b", 0.0221, 0.7255, 0.3988]], "relaxed_in": "r²SCAN+rVV10", "starting_structure": "a calculated one from the Alexandria database"}, "ground_state": {"method": "r²SCAN+rVV10", "program": "dft", "energy_above_hull_meV_per_atom": 63, "magnetic_order": "none"}, "notes_on_the_results": {"notes": ["Without the coupling, neither edge is a threefold level that lies clear of the other bands, so no split-off energy is given.", "Spins at the valence edge: the band's two branches lie 20 meV apart. The edge lies 0.035 Å⁻¹ from Γ, where time reversal makes them meet, and 3.4 meV higher than the band there. Near Γ they part by 2αk, with a linear coefficient α of 0.30 eV Å across [0 0 1] and 0.06 along it. The spins mix Rashba's pattern with a radial one. Their component along any one axis makes up at most 49% of their squared length, with each direction of k weighted by its splitting squared. Rashba's pattern makes up 71% of the spins' squared length, with the same weights.", "Spins at the conduction edge: the band's two branches lie 243 meV apart. The edge lies 0.119 Å⁻¹ from Γ, where time reversal makes them meet, and 56 meV lower than the band there. Near Γ they part by 2αk, with a linear coefficient α of 1.10 eV Å in every direction. The spins mix Rashba's pattern with a radial one. Their component along any one axis makes up at most 75% of their squared length, with each direction of k weighted by its splitting squared. But the spin–orbit field that splits the branches keeps less to one axis than the spins do, since they follow it more fully along some axes than along others. The field's share, which is the largest α² over the sum of α² along α's three principal axes, is 34%, and counts as the overall share. Rashba's pattern makes up 24% of the spins' squared length, with the same weights."]}, "run_times": {"this_property": ["r²SCAN single point, 2 runs (10 atoms): 11 s (3×3×3 k-mesh) and 22 s (5×5×5 k-mesh) on 4 vCPUs (Intel Xeon).", "r²SCAN single point with band energies, 5 runs (10 atoms, 3×3×3 k-mesh): from 12 s (bands at 7 k-points) to 40 s (bands at 51 k-points) on 4 vCPUs (Intel Xeon), summing to 2.0 min.", "r²SCAN+SOC single point with band energies (10 atoms, 3×3×3 k-mesh, with a search for the band edges over many further k-points): 12 s on 16 vCPUs (AMD EPYC).", "Together these used 13 vCPU-minutes."]}}